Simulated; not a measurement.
{"series": "A molecule breaks one of a surface atom's bonds (the etchant: HF; the surface: amorphous SiO₂ with 4.1 OH per nm²; the site: 2; the bond: to *O (a back bond); the atom's end groups: (OH)₂; the atom's bonds to the solid: 2)", "what_changes": "the proton's relay", "about": "These values are gathered from the members' own records, and the series may have further members that aren't given here. A pair of members is compared in the methods that have both. The methods disagree on it if two put it in opposite orders, each by more than any stated margin, and it's otherwise too close to tell if one is within that margin. Signs are counted likewise. A percentage is null where the mean size is within the margin. Agreement between methods doesn't show that they're right.", "quantities": [{"quantity": "the barrier from the lowest earlier minimum on the surface to the saddle, in eV", "methods_and_checks": ["Plane-wave PAW DFT on slabs in the DFT code, with no zero-point terms. A learned potential proposed the structures, r²SCAN+rVV10 converged them, and any other method is a single point on those. Where 17 saddles from the same search were set against experiments, mostly for small molecules on silicon and metals, r²SCAN+rVV10's energy from the gas was off by 0.38 eV on average (70% of their mean size), and too low in 16. Against seven measured activation energies of eliminations from silanes, halodisilanes and germanes in the gas, r²SCAN+rVV10 with zero-point terms was off by 0.18 eV on average (8%), and missed our mark on the changes between like reactions (0.28 eV off, or about 100% of their mean size). On those molecules ωB97M-V (7%) and CCSD(T) (5%) met our marks. The highest step of one atom's removal didn't predict the measured activation energies of eight whole etches of Si and SiO₂, and missed our mark. Three of those, all by halogens or their atoms, had a stage for which no path to a stable product was found, and the other five were off by 0.8 eV on average (about 80%). RPBE has no dispersion term, so can put a state that dispersion binds, as it does a large adsorbed molecule, far too high. The methods' agreement is therefore also counted without it. A value “on a cluster” is a hybrid's on the slab, corrected to the named method on a cluster that is cut from it, and so isn't independent of that hybrid's."], "members": [{"member": "HF", "note": "Its own record lists a doubt.", "r²SCAN+rVV10": 1.37, "CCSD(T) on a cluster": 1.63, "HSE06-D3(BJ)": 1.47, "rev-vdW-DF2": 1.31, "RPBE": 1.44, "ωB97M-V": 1.49}, {"member": "H₂O", "note": "Its own record lists a doubt.", "r²SCAN+rVV10": 0.75, "CCSD(T) on a cluster": 0.92, "HSE06-D3(BJ)": 1.0, "rev-vdW-DF2": 0.95, "RPBE": 1.48, "ωB97M-V": 0.82}, {"member": "NH₃", "note": "Only a later part of the step has a saddle. In its adsorbed complex a proton is shared or has passed to a base."}, {"member": "a group of the surface", "note": "Its own record lists a doubt.", "r²SCAN+rVV10": 2.16, "CCSD(T) on a cluster": 2.26, "HSE06-D3(BJ)": 2.32, "rev-vdW-DF2": 2.08, "RPBE": 2.28, "ωB97M-V": 2.16}, {"member": "none", "note": "Its own record lists a doubt.", "r²SCAN+rVV10": 1.13, "CCSD(T) on a cluster": 1.26, "HSE06-D3(BJ)": 1.31, "rev-vdW-DF2": 1.19, "RPBE": 1.44, "ωB97M-V": 1.15}], "agreement": {"margin": 0.03, "all methods but CCSD(T) on a cluster and RPBE": {"on_each_member's_sign": {"agree": 4, "disagree": 0}, "on_each_pair's_order": {"agree": 6, "disagree": 0}}, "all methods": {"on_each_member's_sign": {"agree": 4, "disagree": 0}, "on_each_pair's_order": {"agree": 3, "disagree": 2, "too_close_to_tell": 1}}, "HSE06-D3(BJ) against r²SCAN+rVV10": {"on_each_member's_sign": {"agree": 4, "disagree": 0}, "on_each_pair's_order": {"agree": 6, "disagree": 0}, "mean_difference": 0.172, "mean_absolute_difference_as_percent_of_the_mean_size": 12.8, "mean_absolute_difference_in_changes_between_members_as_percent_of_their_mean_size": 10.5}, "rev-vdW-DF2 against r²SCAN+rVV10": {"on_each_member's_sign": {"agree": 4, "disagree": 0}, "on_each_pair's_order": {"agree": 6, "disagree": 0}, "mean_difference": 0.03, "mean_absolute_difference_as_percent_of_the_mean_size": 7.4, "mean_absolute_difference_in_changes_between_members_as_percent_of_their_mean_size": 21.5}, "ωB97M-V against r²SCAN+rVV10": {"on_each_member's_sign": {"agree": 4, "disagree": 0}, "on_each_pair's_order": {"agree": 6, "disagree": 0}, "mean_difference": 0.0525, "mean_absolute_difference_as_percent_of_the_mean_size": 3.9, "mean_absolute_difference_in_changes_between_members_as_percent_of_their_mean_size": 9.2}, "CCSD(T) on a cluster against r²SCAN+rVV10": {"on_each_member's_sign": {"agree": 4, "disagree": 0}, "on_each_pair's_order": {"agree": 6, "disagree": 0}, "mean_difference": 0.165, "mean_absolute_difference_as_percent_of_the_mean_size": 12.2, "mean_absolute_difference_in_changes_between_members_as_percent_of_their_mean_size": 11.6}, "RPBE against r²SCAN+rVV10": {"on_each_member's_sign": {"agree": 4, "disagree": 0}, "on_each_pair's_order": {"agree": 3, "disagree": 2, "too_close_to_tell": 1}, "mean_difference": 0.307, "mean_absolute_difference_as_percent_of_the_mean_size": 22.7, "mean_absolute_difference_in_changes_between_members_as_percent_of_their_mean_size": 48.5}}}, {"quantity": "the largest rise on the whole way from the reactants to the products, any desorption included, in eV", "methods_and_checks": ["Plane-wave PAW DFT on slabs in the DFT code, with no zero-point terms. A learned potential proposed the structures, r²SCAN+rVV10 converged them, and any other method is a single point on those. Where 17 saddles from the same search were set against experiments, mostly for small molecules on silicon and metals, r²SCAN+rVV10's energy from the gas was off by 0.38 eV on average (70% of their mean size), and too low in 16. Against seven measured activation energies of eliminations from silanes, halodisilanes and germanes in the gas, r²SCAN+rVV10 with zero-point terms was off by 0.18 eV on average (8%), and missed our mark on the changes between like reactions (0.28 eV off, or about 100% of their mean size). On those molecules ωB97M-V (7%) and CCSD(T) (5%) met our marks. The highest step of one atom's removal didn't predict the measured activation energies of eight whole etches of Si and SiO₂, and missed our mark. Three of those, all by halogens or their atoms, had a stage for which no path to a stable product was found, and the other five were off by 0.8 eV on average (about 80%). RPBE has no dispersion term, so can put a state that dispersion binds, as it does a large adsorbed molecule, far too high. The methods' agreement is therefore also counted without it. A value “on a cluster” is a hybrid's on the slab, corrected to the named method on a cluster that is cut from it, and so isn't independent of that hybrid's."], "members": [{"member": "HF", "note": "Its own record lists a doubt.", "r²SCAN+rVV10": 1.37, "CCSD(T) on a cluster": 1.63, "HSE06-D3(BJ)": 1.47, "rev-vdW-DF2": 1.31, "RPBE": 1.44, "ωB97M-V": 1.49}, {"member": "H₂O", "note": "Its own record lists a doubt. It includes the relay's own desorption. In r²SCAN+rVV10 its surface after the step lies 0.25 eV above the lowest product found, so a better way to the gas may need up to that much less.", "r²SCAN+rVV10": 0.83, "CCSD(T) on a cluster": 0.92, "HSE06-D3(BJ)": 1.0, "rev-vdW-DF2": 0.95, "RPBE": 1.48, "ωB97M-V": 0.82}, {"member": "NH₃", "note": "Only a later part of the step has a saddle. In its adsorbed complex a proton is shared or has passed to a base."}, {"member": "a group of the surface", "note": "Its own record lists a doubt.", "r²SCAN+rVV10": 2.16, "CCSD(T) on a cluster": 2.26, "HSE06-D3(BJ)": 2.32, "rev-vdW-DF2": 2.08, "RPBE": 2.28, "ωB97M-V": 2.16}, {"member": "none", "note": "Its own record lists a doubt.", "r²SCAN+rVV10": 1.13, "CCSD(T) on a cluster": 1.26, "HSE06-D3(BJ)": 1.31, "rev-vdW-DF2": 1.19, "RPBE": 1.44, "ωB97M-V": 1.15}], "agreement": {"margin": 0.03, "all methods but CCSD(T) on a cluster and RPBE": {"on_each_member's_sign": {"agree": 4, "disagree": 0}, "on_each_pair's_order": {"agree": 6, "disagree": 0}}, "all methods": {"on_each_member's_sign": {"agree": 4, "disagree": 0}, "on_each_pair's_order": {"agree": 3, "disagree": 2, "too_close_to_tell": 1}}, "HSE06-D3(BJ) against r²SCAN+rVV10": {"on_each_member's_sign": {"agree": 4, "disagree": 0}, "on_each_pair's_order": {"agree": 6, "disagree": 0}, "mean_difference": 0.152, "mean_absolute_difference_as_percent_of_the_mean_size": 11.1, "mean_absolute_difference_in_changes_between_members_as_percent_of_their_mean_size": 5.9}, "rev-vdW-DF2 against r²SCAN+rVV10": {"on_each_member's_sign": {"agree": 4, "disagree": 0}, "on_each_pair's_order": {"agree": 6, "disagree": 0}, "mean_difference": 0.01, "mean_absolute_difference_as_percent_of_the_mean_size": 5.8, "mean_absolute_difference_in_changes_between_members_as_percent_of_their_mean_size": 17.0}, "ωB97M-V against r²SCAN+rVV10": {"on_each_member's_sign": {"agree": 4, "disagree": 0}, "on_each_pair's_order": {"agree": 6, "disagree": 0}, "mean_difference": 0.0325, "mean_absolute_difference_as_percent_of_the_mean_size": 2.7, "mean_absolute_difference_in_changes_between_members_as_percent_of_their_mean_size": 9.7}, "CCSD(T) on a cluster against r²SCAN+rVV10": {"on_each_member's_sign": {"agree": 4, "disagree": 0}, "on_each_pair's_order": {"agree": 6, "disagree": 0}, "mean_difference": 0.145, "mean_absolute_difference_as_percent_of_the_mean_size": 10.6, "mean_absolute_difference_in_changes_between_members_as_percent_of_their_mean_size": 12.8}, "RPBE against r²SCAN+rVV10": {"on_each_member's_sign": {"agree": 4, "disagree": 0}, "on_each_pair's_order": {"agree": 3, "disagree": 2, "too_close_to_tell": 1}, "mean_difference": 0.287, "mean_absolute_difference_as_percent_of_the_mean_size": 20.9, "mean_absolute_difference_in_changes_between_members_as_percent_of_their_mean_size": 45.6}}}, {"quantity": "the saddle's energy from the gas, in eV", "methods_and_checks": ["Plane-wave PAW DFT on slabs in the DFT code, with no zero-point terms. A learned potential proposed the structures, r²SCAN+rVV10 converged them, and any other method is a single point on those. Where 17 saddles from the same search were set against experiments, mostly for small molecules on silicon and metals, r²SCAN+rVV10's energy from the gas was off by 0.38 eV on average (70% of their mean size), and too low in 16. Against seven measured activation energies of eliminations from silanes, halodisilanes and germanes in the gas, r²SCAN+rVV10 with zero-point terms was off by 0.18 eV on average (8%), and missed our mark on the changes between like reactions (0.28 eV off, or about 100% of their mean size). On those molecules ωB97M-V (7%) and CCSD(T) (5%) met our marks. The highest step of one atom's removal didn't predict the measured activation energies of eight whole etches of Si and SiO₂, and missed our mark. Three of those, all by halogens or their atoms, had a stage for which no path to a stable product was found, and the other five were off by 0.8 eV on average (about 80%). RPBE has no dispersion term, so can put a state that dispersion binds, as it does a large adsorbed molecule, far too high. The methods' agreement is therefore also counted without it. A value “on a cluster” is a hybrid's on the slab, corrected to the named method on a cluster that is cut from it, and so isn't independent of that hybrid's."], "members": [{"member": "HF", "note": "Its own record lists a doubt.", "r²SCAN+rVV10": -0.1, "CCSD(T) on a cluster": 0.31, "HSE06-D3(BJ)": 0.21, "rev-vdW-DF2": 0.04, "RPBE": 0.88, "ωB97M-V": 0.15}, {"member": "H₂O", "note": "Its own record lists a doubt.", "r²SCAN+rVV10": -0.66, "CCSD(T) on a cluster": -0.31, "HSE06-D3(BJ)": -0.35, "rev-vdW-DF2": -0.42, "RPBE": 0.63, "ωB97M-V": -0.46}, {"member": "NH₃", "note": "Only a later part of the step has a saddle. In its adsorbed complex a proton is shared or has passed to a base."}, {"member": "a group of the surface", "note": "Its own record lists a doubt.", "r²SCAN+rVV10": 1.38, "CCSD(T) on a cluster": 1.59, "HSE06-D3(BJ)": 1.58, "rev-vdW-DF2": 1.34, "RPBE": 1.82, "ωB97M-V": 1.46}, {"member": "none", "note": "Its own record lists a doubt.", "r²SCAN+rVV10": 0.35, "CCSD(T) on a cluster": 0.59, "HSE06-D3(BJ)": 0.57, "rev-vdW-DF2": 0.46, "RPBE": 0.98, "ωB97M-V": 0.45}], "agreement": {"margin": 0.03, "all methods but CCSD(T) on a cluster and RPBE": {"on_each_member's_sign": {"agree": 3, "disagree": 1}, "on_each_pair's_order": {"agree": 6, "disagree": 0}}, "all methods": {"on_each_member's_sign": {"agree": 2, "disagree": 2}, "on_each_pair's_order": {"agree": 6, "disagree": 0}}, "HSE06-D3(BJ) against r²SCAN+rVV10": {"on_each_member's_sign": {"agree": 3, "disagree": 1}, "on_each_pair's_order": {"agree": 6, "disagree": 0}, "mean_difference": 0.26, "mean_absolute_difference_as_percent_of_the_mean_size": 41.8, "mean_absolute_difference_in_changes_between_members_as_percent_of_their_mean_size": 6.4}, "rev-vdW-DF2 against r²SCAN+rVV10": {"on_each_member's_sign": {"agree": 3, "disagree": 1}, "on_each_pair's_order": {"agree": 6, "disagree": 0}, "mean_difference": 0.113, "mean_absolute_difference_as_percent_of_the_mean_size": 21.3, "mean_absolute_difference_in_changes_between_members_as_percent_of_their_mean_size": 13.2}, "ωB97M-V against r²SCAN+rVV10": {"on_each_member's_sign": {"agree": 3, "disagree": 1}, "on_each_pair's_order": {"agree": 6, "disagree": 0}, "mean_difference": 0.158, "mean_absolute_difference_as_percent_of_the_mean_size": 25.3, "mean_absolute_difference_in_changes_between_members_as_percent_of_their_mean_size": 9.3}, "CCSD(T) on a cluster against r²SCAN+rVV10": {"on_each_member's_sign": {"agree": 3, "disagree": 1}, "on_each_pair's_order": {"agree": 6, "disagree": 0}, "mean_difference": 0.303, "mean_absolute_difference_as_percent_of_the_mean_size": 48.6, "mean_absolute_difference_in_changes_between_members_as_percent_of_their_mean_size": 10.8}, "RPBE against r²SCAN+rVV10": {"on_each_member's_sign": {"agree": 2, "disagree": 2}, "on_each_pair's_order": {"agree": 6, "disagree": 0}, "mean_difference": 0.835, "mean_absolute_difference_as_percent_of_the_mean_size": 134.1, "mean_absolute_difference_in_changes_between_members_as_percent_of_their_mean_size": 44.1}}}, {"quantity": "the adsorption energy, in eV", "methods_and_checks": ["Plane-wave PAW DFT on slabs in the DFT code, with no zero-point terms. A learned potential proposed the structures, r²SCAN+rVV10 converged them, and any other method is a single point on those. Where 17 saddles from the same search were set against experiments, mostly for small molecules on silicon and metals, r²SCAN+rVV10's energy from the gas was off by 0.38 eV on average (70% of their mean size), and too low in 16. Against seven measured activation energies of eliminations from silanes, halodisilanes and germanes in the gas, r²SCAN+rVV10 with zero-point terms was off by 0.18 eV on average (8%), and missed our mark on the changes between like reactions (0.28 eV off, or about 100% of their mean size). On those molecules ωB97M-V (7%) and CCSD(T) (5%) met our marks. The highest step of one atom's removal didn't predict the measured activation energies of eight whole etches of Si and SiO₂, and missed our mark. Three of those, all by halogens or their atoms, had a stage for which no path to a stable product was found, and the other five were off by 0.8 eV on average (about 80%). RPBE has no dispersion term, so can put a state that dispersion binds, as it does a large adsorbed molecule, far too high. The methods' agreement is therefore also counted without it. A value “on a cluster” is a hybrid's on the slab, corrected to the named method on a cluster that is cut from it, and so isn't independent of that hybrid's."], "members": [{"member": "HF", "note": "Its own record lists a doubt.", "r²SCAN+rVV10": -1.47, "CCSD(T) on a cluster": -1.32, "HSE06-D3(BJ)": -1.26, "rev-vdW-DF2": -1.27, "RPBE": -0.56, "ωB97M-V": -1.34}, {"member": "H₂O", "note": "Its own record lists a doubt.", "r²SCAN+rVV10": -1.41, "CCSD(T) on a cluster": -1.23, "HSE06-D3(BJ)": -1.35, "rev-vdW-DF2": -1.37, "RPBE": -0.85, "ωB97M-V": -1.28}, {"member": "NH₃", "note": "Its own record lists a doubt. Its path starts with one bond already parted, for which no saddle was located. In its adsorbed complex a proton is shared or has passed to a base.", "r²SCAN+rVV10": -1.83, "CCSD(T) on a cluster": -1.54, "HSE06-D3(BJ)": -1.76, "rev-vdW-DF2": -1.81, "RPBE": -1.2, "ωB97M-V": -1.62}, {"member": "a group of the surface", "note": "Its own record lists a doubt.", "r²SCAN+rVV10": -0.78, "CCSD(T) on a cluster": -0.67, "HSE06-D3(BJ)": -0.74, "rev-vdW-DF2": -0.74, "RPBE": -0.47, "ωB97M-V": -0.7}, {"member": "none", "note": "Its own record lists a doubt.", "r²SCAN+rVV10": -0.78, "CCSD(T) on a cluster": -0.68, "HSE06-D3(BJ)": -0.74, "rev-vdW-DF2": -0.74, "RPBE": -0.47, "ωB97M-V": -0.7}], "agreement": {"margin": 0.03, "all methods but CCSD(T) on a cluster and RPBE": {"on_each_member's_sign": {"agree": 5, "disagree": 0}, "on_each_pair's_order": {"agree": 8, "disagree": 1, "too_close_to_tell": 1}}, "all methods": {"on_each_member's_sign": {"agree": 5, "disagree": 0}, "on_each_pair's_order": {"agree": 8, "disagree": 1, "too_close_to_tell": 1}}, "HSE06-D3(BJ) against r²SCAN+rVV10": {"on_each_member's_sign": {"agree": 5, "disagree": 0}, "on_each_pair's_order": {"agree": 8, "disagree": 1, "too_close_to_tell": 1}, "mean_difference": 0.084, "mean_absolute_difference_as_percent_of_the_mean_size": 6.7, "mean_absolute_difference_in_changes_between_members_as_percent_of_their_mean_size": 13.3}, "rev-vdW-DF2 against r²SCAN+rVV10": {"on_each_member's_sign": {"agree": 5, "disagree": 0}, "on_each_pair's_order": {"agree": 8, "disagree": 1, "too_close_to_tell": 1}, "mean_difference": 0.068, "mean_absolute_difference_as_percent_of_the_mean_size": 5.4, "mean_absolute_difference_in_changes_between_members_as_percent_of_their_mean_size": 12.9}, "ωB97M-V against r²SCAN+rVV10": {"on_each_member's_sign": {"agree": 5, "disagree": 0}, "on_each_pair's_order": {"agree": 9, "disagree": 0, "too_close_to_tell": 1}, "mean_difference": 0.126, "mean_absolute_difference_as_percent_of_the_mean_size": 10.0, "mean_absolute_difference_in_changes_between_members_as_percent_of_their_mean_size": 11.1}, "CCSD(T) on a cluster against r²SCAN+rVV10": {"on_each_member's_sign": {"agree": 5, "disagree": 0}, "on_each_pair's_order": {"agree": 9, "disagree": 0, "too_close_to_tell": 1}, "mean_difference": 0.166, "mean_absolute_difference_as_percent_of_the_mean_size": 13.2, "mean_absolute_difference_in_changes_between_members_as_percent_of_their_mean_size": 16.1}, "RPBE against r²SCAN+rVV10": {"on_each_member's_sign": {"agree": 5, "disagree": 0}, "on_each_pair's_order": {"agree": 8, "disagree": 1, "too_close_to_tell": 1}, "mean_difference": 0.544, "mean_absolute_difference_as_percent_of_the_mean_size": 43.4, "mean_absolute_difference_in_changes_between_members_as_percent_of_their_mean_size": 54.5}}}, {"quantity": "the reaction energy, in eV", "methods_and_checks": ["Plane-wave PAW DFT on slabs in the DFT code, with no zero-point terms. A learned potential proposed the structures, r²SCAN+rVV10 converged them, and any other method is a single point on those. Where 17 saddles from the same search were set against experiments, mostly for small molecules on silicon and metals, r²SCAN+rVV10's energy from the gas was off by 0.38 eV on average (70% of their mean size), and too low in 16. Against seven measured activation energies of eliminations from silanes, halodisilanes and germanes in the gas, r²SCAN+rVV10 with zero-point terms was off by 0.18 eV on average (8%), and missed our mark on the changes between like reactions (0.28 eV off, or about 100% of their mean size). On those molecules ωB97M-V (7%) and CCSD(T) (5%) met our marks. The highest step of one atom's removal didn't predict the measured activation energies of eight whole etches of Si and SiO₂, and missed our mark. Three of those, all by halogens or their atoms, had a stage for which no path to a stable product was found, and the other five were off by 0.8 eV on average (about 80%). RPBE has no dispersion term, so can put a state that dispersion binds, as it does a large adsorbed molecule, far too high. The methods' agreement is therefore also counted without it. A value “on a cluster” is a hybrid's on the slab, corrected to the named method on a cluster that is cut from it, and so isn't independent of that hybrid's. A relay comes back unchanged, so it can't change this energy. Any differences here only show which forms of the surface and the product each case's search found."], "members": [{"member": "HF", "note": "Its own record lists a doubt. It's to the lowest product found. The path's own is -0.45 eV in r²SCAN+rVV10.", "r²SCAN+rVV10": -0.83, "CCSD(T) on a cluster": -0.75, "HSE06-D3(BJ)": -0.73, "rev-vdW-DF2": -0.81, "RPBE": -0.79, "ωB97M-V": -0.76}, {"member": "H₂O", "note": "Its own record lists a doubt. It's to the lowest product found, which is at another bond or site than the path. The path's own is -0.58 eV in r²SCAN+rVV10.", "r²SCAN+rVV10": -0.83, "CCSD(T) on a cluster": -0.75, "HSE06-D3(BJ)": -0.73, "rev-vdW-DF2": -0.81, "RPBE": -0.79, "ωB97M-V": -0.76}, {"member": "NH₃", "note": "Its own record lists a doubt. In its adsorbed complex a proton is shared or has passed to a base. It's to the lowest product found, which is at another bond or site than the path. The path's own is -0.58 eV in r²SCAN+rVV10.", "r²SCAN+rVV10": -0.83, "CCSD(T) on a cluster": -0.75, "HSE06-D3(BJ)": -0.73, "rev-vdW-DF2": -0.81, "RPBE": -0.79, "ωB97M-V": -0.76}, {"member": "a group of the surface", "note": "Its own record lists a doubt. It's to the lowest product found, which is at another bond or site than the path. The path's own is -0.61 eV in r²SCAN+rVV10.", "r²SCAN+rVV10": -0.82, "CCSD(T) on a cluster": -0.74, "HSE06-D3(BJ)": -0.73, "rev-vdW-DF2": -0.81, "RPBE": -0.78, "ωB97M-V": -0.76}, {"member": "none", "note": "Its own record lists a doubt. It's to the lowest product found, which is at another bond or site than the path. The path's own is -0.58 eV in r²SCAN+rVV10.", "r²SCAN+rVV10": -0.83, "CCSD(T) on a cluster": -0.75, "HSE06-D3(BJ)": -0.73, "rev-vdW-DF2": -0.81, "RPBE": -0.79, "ωB97M-V": -0.76}], "agreement": {"margin": 0.03, "all methods but CCSD(T) on a cluster and RPBE": {"on_each_member's_sign": {"agree": 5, "disagree": 0}, "on_each_pair's_order": {"agree": 0, "disagree": 0, "too_close_to_tell": 10}}, "all methods": {"on_each_member's_sign": {"agree": 5, "disagree": 0}, "on_each_pair's_order": {"agree": 0, "disagree": 0, "too_close_to_tell": 10}}, "HSE06-D3(BJ) against r²SCAN+rVV10": {"on_each_member's_sign": {"agree": 5, "disagree": 0}, "on_each_pair's_order": {"agree": 0, "disagree": 0, "too_close_to_tell": 10}, "mean_difference": 0.098, "mean_absolute_difference_as_percent_of_the_mean_size": 11.8, "mean_absolute_difference_in_changes_between_members_as_percent_of_their_mean_size": null}, "rev-vdW-DF2 against r²SCAN+rVV10": {"on_each_member's_sign": {"agree": 5, "disagree": 0}, "on_each_pair's_order": {"agree": 0, "disagree": 0, "too_close_to_tell": 10}, "mean_difference": 0.018, "mean_absolute_difference_as_percent_of_the_mean_size": 2.2, "mean_absolute_difference_in_changes_between_members_as_percent_of_their_mean_size": null}, "ωB97M-V against r²SCAN+rVV10": {"on_each_member's_sign": {"agree": 5, "disagree": 0}, "on_each_pair's_order": {"agree": 0, "disagree": 0, "too_close_to_tell": 10}, "mean_difference": 0.068, "mean_absolute_difference_as_percent_of_the_mean_size": 8.2, "mean_absolute_difference_in_changes_between_members_as_percent_of_their_mean_size": null}, "CCSD(T) on a cluster against r²SCAN+rVV10": {"on_each_member's_sign": {"agree": 5, "disagree": 0}, "on_each_pair's_order": {"agree": 0, "disagree": 0, "too_close_to_tell": 10}, "mean_difference": 0.08, "mean_absolute_difference_as_percent_of_the_mean_size": 9.7, "mean_absolute_difference_in_changes_between_members_as_percent_of_their_mean_size": null}, "RPBE against r²SCAN+rVV10": {"on_each_member's_sign": {"agree": 5, "disagree": 0}, "on_each_pair's_order": {"agree": 0, "disagree": 0, "too_close_to_tell": 10}, "mean_difference": 0.04, "mean_absolute_difference_as_percent_of_the_mean_size": 4.8, "mean_absolute_difference_in_changes_between_members_as_percent_of_their_mean_size": null}}}]}